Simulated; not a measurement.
{"formula": "Fe2VSe4", "space_group": "C2/m", "property": "relaxed structure and formation energy", "method": {"name": "r²SCAN+rVV10", "program": "dft", "known_error": "On layered crystals in our tests, it missed measured formation enthalpies by 0.08 eV per atom and volumes by 1.9% on average. Its competing phases and elements may have used any of our builds. Put on one zero, their energies agreed within 0.13 meV per atom in nine of ten, but about one magnetic run in fifty ended in another state."}, "notes": ["The hull is built from a list of measured and predicted phases of these elements, in the same method. Most of those were relaxed by a learned potential and then loosely by DFT, which in a few left the potential's cell as it was.", "In our tests the cohesive energies of 22 transition metals missed by 0.4 eV per atom on average, and a compound carries its elements' errors in proportion.", "The states at the Fermi level are averaged over about 0.1 eV.", "A label such as Se1 counts that element's sites, in the structure's order.", "The formation energy is relative to ferromagnetic bcc Fe, bcc V and trigonal Se.", "Without a U, r²SCAN+rVV10 can turn an insulating sulfide or selenide with moments into a metal, as r²SCAN did GaV₄S₈ in our tests, though most such metals had no gap in HSE06 either.", "r²SCAN+rVV10 can give a metal moments that are too large, or that the real one lacks, and can choose the wrong order."], "caution": "Some of these results are doubtful; see the notes after them.", "structure": {"cell": {"a": 13.098, "b": 3.606, "c": 6.497, "beta": 119.2}, "sites": [["Fe", "4i", 0.2482, 0, 0.2858], ["V", "2a", 0, 0, 0], ["Se", "4i", 0.117, 0, 0.455], ["Se", "4i", 0.369, 0, 0.0321]], "relaxed_in": "r²SCAN+rVV10", "before_relaxation": {"source": "a calculated one from the Materials Project", "space_group": "C2/m", "cell": {"a": 12.921, "b": 3.476, "c": 6.32, "beta": 118.69}, "sites": [["Fe", "4i", 0.2501, 0, 0.3039], ["V", "2a", 0, 0, 0], ["Se", "4i", 0.1116, 0, 0.4564], ["Se", "4i", 0.3611, 0, 0.0194]]}}, "values": {"formation_energy_eV_per_atom": -0.555, "energy_above_hull_meV_per_atom": 60, "cohesive_energy_eV_per_atom": 4.21, "band_gap_eV": 0.0, "states_at_fermi_level_per_eV_per_atom": 0.39, "unenhanced_sommerfeld_coefficient_mJ_per_K2_per_mol_of_atoms": 0.91, "density_g_per_cm3": 5.93, "volume_Å3_per_atom": 19.13, "magnetic_order": "antiferromagnetic", "kind_of_order_is_decided_in_this_method": true, "net_moment_μB_per_formula_unit": 0.0, "dimensions_of_bonding": 3, "is_polar": false, "nearest_neighbours_Å": {"Fe–Se": 2.45, "V–Se": 2.57}, "neighbours": {"Fe": "6 Se at 2.45 to 2.79 Å and 1 V at 2.85 Å [FeSe₆ octahedron, uneven bonds, angles 79 to 97°]", "V": "6 Se (4 at 2.57 and 2 at 2.58 Å) and 2 Fe at 2.85 Å [VSe₆ octahedron]", "Se1": "3 Fe (1 at 2.45 and 2 at 2.51 Å) and 1 V at 2.58 Å", "Se2": "2 V at 2.57 Å and 3 Fe (2 at 2.60 and 1 at 2.79 Å)"}, "shortest_distances_of_other_pairs_Å": {"Fe–Fe": 3.3, "V–V": 3.61}, "lowest_mixture_of_other_formulas": [{"formula": "Fe4Se5", "space_group": "P4/n", "share_of_atoms": 0.643, "formation_energy_eV_per_atom": -0.396, "structure_is_from": "our own calculations"}, {"formula": "V5Se8", "space_group": "C2/m", "share_of_atoms": 0.232, "formation_energy_eV_per_atom": -0.987, "structure_is_from": "the Materials Project"}, {"formula": "V3Se4", "space_group": "C2/m", "share_of_atoms": 0.125, "formation_energy_eV_per_atom": -1.055, "structure_is_from": "the Materials Project"}], "energy_above_that_mixture_meV_per_atom": 60}, "notes_on_the_results": {"notes": ["DFT reaches this structure both by itself and after a learned potential has taken the relaxation's first steps. Its relaxation looked for no distortion of lower symmetry, except any that an order of spins or orbitals brings. A separate calculation of its harmonic phonons, in the same method, gave an imaginary mode. That may mean that the crystal would distort at 0 K, but in a metal or a magnet it can also be only an error of that calculation. These values are for the structure as given.", "Through its 6 Se, Fe shares a face with 1 V, edges with 6 Fe, and corners with 6 V. Through its 6 Se, V shares faces with 2 Fe, edges with 2 V, and corners with 12 Fe.", "Another structure of this formula, one from the Materials Project in space group Cm, lies 18 meV per atom below the crystal. That structure has a formation energy of −0.574 eV per atom and 18.9 Å³ per atom, and is listed with 7 atoms in its primitive cell. On its own mesh of k-points, that structure's gap is 0.2 eV in r²SCAN+rVV10 (a full calculation may find another magnetic order, and a gap that differs by about 1 eV)."]}, "run_times": {"relaxation_and_ground_state": ["r²SCAN+rVV10 single point, 5 runs: from 8 s (7 atoms, 60 k-points, spin-polarised) to 29 s (14 atoms, 40 k-points, spin-polarised) on 4 vCPUs (Intel Xeon), summing to 98 s.", "r²SCAN+rVV10 single point, 31 runs (spin-polarised): from 6 s (7 atoms, 432 k-points, light settings) to 58 s (14 atoms, 192 k-points, light settings) on 16 vCPUs, summing to 9.9 min.", "r²SCAN+rVV10 relaxation, 22 runs (spin-polarised): from 14 s (7 atoms, 324 k-points, 7 steps) to 3.8 min (14 atoms, 150 k-points, 24 steps) on 16 vCPUs, summing to 21 min.", "r²SCAN+rVV10 single point with band energies (14 atoms, 384 k-points, bands at 225 k-points, spin-polarised): 51 s on 16 vCPUs (AMD EPYC).", "Together these used 8.6 vCPU-hours."]}}